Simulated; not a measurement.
{"formula": "Zn3Al5", "space_group": "P-1", "property": "relaxed structure and formation energy", "method": {"name": "r²SCAN", "program": "dft", "known_error": "On alloys and other crystals with few anions or none in our tests, it missed measured formation enthalpies by 0.05 eV per atom and volumes by 1.5% on average. Its competing phases and elements may have used any of our builds. Put on one zero, their energies agreed within 0.13 meV per atom in nine of ten, but about one magnetic run in fifty ended in another state."}, "notes": ["The hull is built from a list of measured and predicted phases of these elements, in the same method. Most of those were relaxed by a learned potential and then loosely by DFT, which in a few left the potential's cell as it was.", "The states at the Fermi level are averaged over about 0.1 eV.", "A label such as Zn1 counts that element's sites, in the structure's order.", "The formation energy is relative to hcp Zn and fcc Al."], "structure": {"cell": {"a": 4.9, "b": 6.712, "c": 8.058, "alpha": 89.39, "beta": 100.19, "gamma": 100.44}, "sites": [["Zn", "2i", 0.1334, 0.0206, 0.3743], ["Zn", "2i", 0.2264, 0.4279, 0.4684], ["Zn", "2i", 0.3701, 0.6615, -0.0041], ["Al", "2i", 0.078, 0.3721, 0.7751], ["Al", "2i", 0.1722, 0.3201, 0.1447], ["Al", "2i", 0.2282, 0.0214, 0.9223], ["Al", "2i", 0.32, 0.7815, 0.658], ["Al", "2i", 0.5103, 0.2092, 0.6754]], "relaxed_in": "r²SCAN", "before_relaxation": {"source": "a calculated one from the Alexandria database", "space_group": "P-1", "cell": {"a": 4.774, "b": 7.184, "c": 8.05, "alpha": 93.37, "beta": 99.99, "gamma": 99.3}, "sites": [["Zn", "2i", 0.1168, 0.0293, 0.3651], ["Zn", "2i", 0.2268, 0.4196, 0.4753], ["Zn", "2i", 0.3788, 0.6584, 0.0079], ["Al", "2i", 0.0562, 0.3537, 0.7777], ["Al", "2i", 0.1601, 0.3248, 0.1445], ["Al", "2i", 0.2346, 0.0153, 0.9308], ["Al", "2i", 0.3354, 0.7609, 0.6609], ["Al", "2i", 0.4756, 0.1719, 0.6652]]}}, "values": {"formation_energy_eV_per_atom": 0.091, "energy_above_hull_meV_per_atom": 91, "cohesive_energy_eV_per_atom": 2.71, "band_gap_eV": 0.0, "states_at_fermi_level_per_eV_per_atom": 0.33, "unenhanced_sommerfeld_coefficient_mJ_per_K2_per_mol_of_atoms": 0.77, "density_g_per_cm3": 4.29, "volume_Å3_per_atom": 16.03, "magnetic_order": "none", "dimensions_of_bonding": 3, "is_polar": false, "nearest_neighbours_Å": {"Zn–Zn": 2.59, "Zn–Al": 2.6}, "neighbours": {"Zn1": "2 Zn at 2.59 and 2.78 Å and 9 Al at 2.61 to 3.21 Å", "Zn2": "8 Al at 2.60 to 3.15 Å and 3 Zn (1 at 2.64, 1 at 2.70 and 1 at 2.78 Å)", "Zn3": "10 Al at 2.63 to 3.09 Å and 1 Zn at 2.70 Å", "Al1": "6 Zn at 2.67 to 3.09 Å and 6 Al at 2.72 to 3.00 Å", "Al2": "5 Zn (2 at 2.67, 1 at 2.68 and 2 at 2.72 Å) and 6 Al at 2.72 to 3.09 Å", "Al3": "3 Zn (1 at 2.63, 1 at 2.67 and 1 at 2.70 Å) and 7 Al at 2.72 to 2.83 Å", "Al4": "7 Zn at 2.76 to 3.15 Å and 6 Al at 2.83 to 3.09 Å", "Al5": "6 Zn at 2.60 to 3.21 Å and 5 Al at 2.78 to 2.95 Å"}, "lowest_mixture_of_other_formulas": [{"formula": "Al", "share_of_atoms": 0.625}, {"formula": "Zn", "share_of_atoms": 0.375}], "energy_above_that_mixture_meV_per_atom": 91}, "notes_on_the_results": {"notes": ["DFT reaches this structure both by itself and after a learned potential has taken the relaxation's first steps. No distortion of lower symmetry was looked for, except any that an order of spins or orbitals brings, so the crystal may be unstable against one.", "Another structure of this formula, one from Alexandria in space group P4/mmm, lies 72 meV per atom below the crystal. That structure has a formation energy of 0.019 eV per atom and 15.4 Å³ per atom, and is listed with 8 atoms in its primitive cell. On its own mesh of k-points, that structure's gap is zero in r²SCAN.", "No lower state came from starting with parallel spins."]}, "run_times": {"relaxation_and_ground_state": ["The learned potential PET-MAD, first guess at the structure, which DFT may not use (16 atoms): 13 s on 4 vCPUs (Intel Xeon).", "r²SCAN single point, 6 runs (16 atoms): from 7 s (40 k-points, spin-polarised) to 23 s (360 k-points) on 16 vCPUs, summing to 84 s.", "r²SCAN relaxation, 4 runs (16 atoms): from 15 s (72 k-points, 8 steps) to 43 s (360 k-points, 8 steps) on 16 vCPUs (Intel Xeon), summing to 1.9 min.", "r²SCAN single point with band energies (16 atoms, 192 k-points, bands at 474 k-points): 38 s on 16 vCPUs (Intel Xeon).", "Together these used 64 vCPU-minutes."]}}